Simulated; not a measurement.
{"formula": "CuAl5S8", "space_group": "F-43m", "property": "Bader charges", "method": {"name": "r²SCAN, with Bader's analysis of the density", "program": "our DFT code", "known_error": "In our tests on over 100 crystals, our DFT code's and VASP's mean charges of an element differed by 0.01 e in the median, and by about 0.3 e at most, in perchlorates, where our DFT code's match a calculation with all the electrons."}, "notes": ["Sites are numbered by element in the order of the structure's list, and are given only where an element's atoms differ by 0.05 e or more.", "A Bader charge is not an oxidation state: in a salt it's usually smaller, and in an alloy it also counts how the atoms share the space.", "Our own script averages the atoms' charges, and gives any maximum of the density on a bond between two like atoms of a non-metal or metalloid to those atoms.", "The remaining notes are on the crystal's structure and ground state.", "r²SCAN puts Cu's and Ag's filled d levels too high, so such a compound's gap is typically 0.6 to 1.1 eV too narrow, and can close."], "values": {"mean_charges_e": {"Cu": 0.55, "Al": 2.36, "S": -1.55}, "charges_of_unlike_sites_e": {"S1": -1.58, "S2": -1.51}, "mean_basin_volumes_Å3": {"Cu": 13.9, "Al": 4.8, "S": 26.1}}, "structure": {"cell": {"a": 9.956}, "sites": [["Cu", "4a", 0, 0, 0], ["Al", "4c", 0.25, 0.25, 0.25], ["Al", "16e", 0.6317, 0.6317, 0.6317], ["S", "16e", 0.3832, 0.3832, 0.3832], ["S", "16e", 0.8683, 0.8683, 0.8683]], "relaxed_in": "r²SCAN", "starting_structure": "a calculated one from the Materials Project"}, "ground_state": {"method": "r²SCAN", "program": "our DFT code", "energy_above_hull_meV_per_atom": 0, "magnetic_order": "none"}, "run_times": {"this_property": ["Our DFT code, r²SCAN single point with Bader charges (14 atoms, 6×6×6 k-mesh): 21 s on 4 vCPUs (AMD EPYC)."]}}